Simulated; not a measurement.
{"title": "Electromigration: the electrons' wind on dissolved Ta as it jumps into a vacancy of Ag", "method": "Plane-wave PAW DFT, at 570 eV with a Fermi–Dirac smearing of 0.1 eV and no spin–orbit coupling, in a cell of 64 sites at the cold lattice. r²SCAN relaxed this named jump's ends, from shaken starts, and its path, by a nudged elastic band of five images, and searched its start and top for lower electronic states. Other routes through the crystal weren't searched here. On a spline through that band, and with no further relaxation, 21 images (half of them by symmetry) gave self-consistent Hamiltonians on 5×5×5 k-points, which the program projected on s, p and d orbitals on 2×2×2. The highest energy is that of a parabola through the top three. The wind is from our own script, and not from that program. It sets each Hamiltonian into the infinite crystal, solves for the scattered waves at the Fermi level (broadened by 0.06 eV) to all orders, fills them as a current would with one relaxation time for all, in both spins, and sums their work on the atom and its yielding neighbours. Between images it interpolates the Hamiltonians by a cubic, and takes more points of that wherever the force peaks. PBEsol and RPBE take the same path, scaled to each one's own volume of the crystal, and start from the same spin state. In r²SCAN we ran the images again and followed the atom's d shell. A search for lower states, which alone had fewer k-points, gave a further start at the first image and the middle one. Wherever an orbital's filling changed by over 0.2 between two images, or the shell's moment by over 0.5 μB, each one's state started a run at the other, and images were added between them unless both states lasted. The lowest state found is taken at each place, to within 2 meV. Each state has its own cubic, and a switch runs along a straight line between two Hamiltonians. This is a jump in the bulk, whereas atoms in a thin line mostly move along its boundaries and faces.", "our tests": "From cells of 64 sites to ones of 108 or 125, r²SCAN's K changed by 1 to 11% for the own atoms of Al, Cu and Mo, by 9 µΩ·cm (over half of a value near zero) for Rh's, and by 40% for Ni in NiAl. From about 100 sites to twice as many, it changed by 7% for that jump and by 4% for one of Al in CuAl2. Twice as many images changed it by 2% or less for Mn in Cu and Nb in Al3Nb, by 3 and 12 µΩ·cm (17% and nearly all, of values near zero) for Ir in IrAl and Rh in RhSi, and by 6 to 48% for Co in Cu, Rh, Ir, W and Co2Si, whose electronic state seems to switch on the way. A band of 11 images changed it by at most 5% in five crooked jumps, and twice the broadening raised Mo's by 11%. On unrelaxed jumps in PBEsol, a rough second route through the program's own linear response gave the force at the top within about 15% in Cu and Al and 35% in Mo. The single relaxation time is untested, and matters most where electrons and holes nearly cancel.", "lab check": "This method missed its lab check. Against 14 firmly measured effective charges times resistivities, nearly all in noble or simple metals, the main method had the wrong sign in 1 (sodium, whose cold cell distorted), and erred by a factor of 1.7 on average, with a wrong sign counted as tenfold. Against 14 less certain ones it had the wrong sign in 4, and the factor was 3.3. In transition metals its sign was wrong in 3 of 4. Most measurements include the direct force, and laboratories differ severalfold. We found none for Ru, Mo, Rh, Ir, W or a compound.", "host": {"formula": "Ag", "structure": "fcc", "space group": "Fm-3m (225)", "a, b and c in r²SCAN, Å": [4.105, 4.105, 4.105]}, "jump": {"sites": "from the Ag site to another", "length, Å": 2.9, "in units of a, b and c": [0.0, 0.5, 0.5]}, "result": {"about": "K is the current's work over the whole jump, divided by the jump's length, the charge e and the current density. It's negative where the atom is pushed along the electrons' flow, towards the anode, and K over the metal's resistivity is the wind's part of this jump's effective charge Z*. The field's direct force isn't in it. An element's measured Z* combines all the jumps that carry it through the crystal, and a solute's also has the flow of vacancies around it.", "the wind's coefficient K, in µΩ·cm, for a current along the jump": {"r²SCAN": -857, "PBEsol": -979, "RPBE": -979}, "K with the Fermi level 0.05 eV lower and higher, in r²SCAN": [-840, -872], "direction": "As calculated, with the current along the jump, the wind pushes it along the electrons' flow in each method, and their range is 13% of their mean. This record's doubts may reach the sign too.", "the size of its mean force at 10 MA/cm², in r²SCAN, eV/µm": 0.86, "the highest energy over the start, with no current, eV": {"r²SCAN": 0.83, "PBEsol": 0.96, "RPBE": 0.84}, "rates": {"about": "The common logarithm of (kT/h) exp(−E/kT), per second, for this jump once the vacancy is there, with the highest energy as E. The prefactor is assumed, so it may be a power of ten or two off. In our tests, larger cells changed such barriers by up to 7%, or by up to about 2.5 powers of ten at 105 °C.", "105 °C": {"r²SCAN": 1.8, "PBEsol": 0.1, "RPBE": 1.7}, "400 °C": {"r²SCAN": 6.9, "PBEsol": 6.0, "RPBE": 6.9}}}, "along the path, in r²SCAN": {"the atom's progress along the jump at each image, Å": [0.02, 0.1, 0.19, 0.3, 0.43, 0.59, 0.76, 0.94, 1.11, 1.28, 1.45, 1.62, 1.79, 1.96, 2.14, 2.31, 2.47, 2.6, 2.71, 2.8, 2.88], "energy at each image, eV": [0.0, 0.01, 0.05, 0.12, 0.23, 0.37, 0.54, 0.68, 0.77, 0.82, 0.84, 0.82, 0.77, 0.68, 0.54, 0.37, 0.23, 0.12, 0.05, 0.01, 0.0], "K in each stretch between images, µΩ·cm (none where the atom advances under 0.08 Å, though the work there counts in the whole)": [null, -937, -917, -896, -888, -897, -916, -839, -790, -772, -769, -794, -839, -916, -893, -892, -891, -923, -937, null], "its nearest atoms in r²SCAN, Å": {"at the start": ["4 Ag at 2.85", "2 Ag at 2.88", "1 Ag at 2.89", "4 Ag at 2.90"], "at the top": ["4 Ag at 2.71", "4 Ag at 3.04"]}, "its moment at each image, μB": [1.0, 1.1, 1.1, 1.2, 1.2, 1.3, 1.4, 1.4, 1.4, 1.4, 1.4, 1.4, 1.4, 1.4, 1.4, 1.3, 1.2, 1.2, 1.1, 1.1, 1.0], "the whole defect's resistivity, µΩ·cm per at.%": {"by our script, with Ziman's formula, along the jump": {"at the start": 17.2, "at the middle image": 10.2}, "at the start, as a mean over directions": {"by that formula": 17.2, "by the program's own solver, in r²SCAN": 15.8}}}, "the states of the atom's d shell": {"our tests": "Our tests above were made without following the states. With that, about 30% more images changed r²SCAN's K by at most 2 µΩ·cm (4%) for Co in Cu, Rh, Ir and W. A state that no start or search reaches would still be missed.", "r²SCAN": {"self-consistent runs": 13, "switches in the path's first half": "none"}}, "doubts": ["Some of these results are doubtful; see the notes after them."], "series": ["The electrons' wind on dissolved Ta in conductors for wiring", "The electrons' wind on atoms that jump 2.90 Å into a vacancy of Ag"], "structures, in r²SCAN": {"crystal": {"primitive vectors, Å": [[0.0, 2.0523, 2.0523], [2.0523, 0.0, 2.0523], [2.0523, 2.0523, 0.0]], "atoms, Å": ["Ag 0 0 0"], "supercell, in primitive vectors": [[4, 0, 0], [0, 4, 0], [0, 0, 4]]}, "the jump's two sites, Å": [[0.0, 0.0, 0.0], [0.0, 2.0523, 2.0523]], "the atom and its nearest at the start, from its first site": ["Ta -0.002 0.016 0.018", "Ag -2.001 2.041 0.04", "Ag -2.003 0.037 2.044", "Ag 2.002 0.038 2.043", "Ag 2.003 2.04 0.04", "Ag 0 -2.024 2.05", "Ag 0 2.046 -2.024", "Ag 2.036 -2.04 -0.001", "Ag -2.038 -2.043 -0.001", "Ag -2.037 -0.002 -2.044", "Ag 0.001 -2.033 -2.035", "Ag 2.038 0.001 -2.044", "Ag 0.001 0.035 4.084", "Ag 0.002 4.082 0.035", "Ag -4.1 0.002 0.003", "Ag 4.102 0.006 0.005", "Ag -0.003 -4.111 0.006", "Ag -0.001 0.007 -4.112"], "the atom and its nearest at the top, from its first site": ["Ta 0 1.026 1.026", "Ag 2.259 -0.027 2.078", "Ag -2.261 -0.025 2.077", "Ag -2.259 2.079 -0.026", "Ag 2.261 2.077 -0.024", "Ag -0.005 -1.872 1.944", "Ag 0.005 3.924 0.108", "Ag 0 1.947 -1.876", "Ag -0.001 0.105 3.928", "Ag -2.029 2.042 4.026", "Ag 2.029 0.011 -1.973", "Ag -2.03 4.028 2.042", "Ag 2.03 -1.975 0.011", "Ag -2.033 -1.976 0.009", "Ag -2.033 0.012 -1.978", "Ag 2.033 4.028 2.044", "Ag 2.033 2.04 4.03", "Ag 0.001 4.062 4.064", "Ag -0.001 -2.01 -2.011"]}, "notes_on_the_results": {"doubts": ["The search found moments, which the wind's runs have, but the path was relaxed without them."]}, "run_times": ["r²SCAN relaxation of the perfect crystal (1 atoms): 7 s on 8 vCPUs (AMD EPYC).", "r²SCAN relaxations and nudged elastic band in the DFT code (63 atoms): 2,109 s on 16 vCPUs (AMD EPYC).", "r²SCAN single points along a jump, with their models in local orbitals, in the DFT code (63 atoms): 4,783 s on 16 vCPUs (AMD EPYC).", "r²SCAN single points along a jump, with their models in local orbitals, in the DFT code (63 atoms): 685 s on one H100.", "PBEsol stresses of the perfect crystal, for its volume, in the DFT code (1 atoms): 8 s on 8 vCPUs (AMD EPYC).", "PBEsol single points along a jump, with their models in local orbitals, in the DFT code (63 atoms): 4,775 s on 16 vCPUs (AMD EPYC 9755).", "RPBE stresses of the perfect crystal, for its volume, in the DFT code (1 atoms): 8 s on 8 vCPUs (AMD EPYC).", "RPBE single points along a jump, with their models in local orbitals, in the DFT code (63 atoms): 6,068 s on 16 vCPUs (AMD EPYC 9755).", "r²SCAN residual resistivity in the DFT code (63 atoms): 302 s on 16 vCPUs (AMD EPYC 9R45)."]}